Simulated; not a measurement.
{"formula": "CePdBi", "space_group": "F-43m", "property": "infrared spectrum", "method": {"name": "r²SCAN+rVV10, from the harmonic vibrations at Γ and the Born charges, with those charges from Berry phases, and with the electronic permittivity in HSE06", "program": "dft", "known_error": "In our tests of r²SCAN on 200 measured infrared and Raman lines of 41 crystals, half of the frequencies were within 1.6% and nine in ten within 7%, soft ones worst, but no intensity was compared with a measurement; none of those tests was on a magnet."}, "notes": ["In our tests HSE06's electronic permittivity was 5% below the measured one in MnO, and 7 to 25% below PBEsol+U's in four oxides.", "By symmetry, the optical modes are 2T2, seen in both Raman and infrared spectra.", "Only a few kinds of bond are examined in naming a mode's motion, so it may also stretch others.", "The magnetic order has less symmetry than the atoms, and the modes are averaged over its domains, so any splitting that it causes is left out.", "The lines are at their harmonic, transverse frequencies. Stability away from Γ wasn't calculated. Intensities are areas, averaged over directions and for a mole of the formula as it's written. A relative one has the largest as 100. Only the main shares of the kinetic energy are given.", "The values leave out spin–orbit coupling.", "The remaining notes are on the crystal's structure and ground state.", "r²SCAN leaves the 4f electron of trivalent Ce at the Fermi level, which can make an insulator a metal. A partly filled 4f shell has several states in r²SCAN, and a calculation can end in one that is up to 0.1 eV per atom above the lowest.", "In our tests on intermetallic compounds and pnictides of trivalent Ce, HSE06 narrowed the gap in over a third, and widened it in most others. So the gap in r²SCAN+rVV10 can be too wide as well as too narrow.", "With spin–orbit coupling a gap in r²SCAN+rVV10 is usually too narrow, so it needn't be nearer the real one than the gap without.", "r²SCAN+rVV10 can choose the wrong magnetic order, or give one to a crystal that really has none."], "caution": "The crystal's structure or ground state is in some doubt; see the notes after the results.", "values": {"infrared_active_lines": 2, "strongest_line_cm-1": 133, "its_intensity_km_per_mol": 196, "total_intensity_km_per_mol": 196, "highest_polar_longitudinal_frequency_cm-1": 142, "lines": [{"frequency_cm-1": 111, "symmetry": "T2", "relative_intensity": 0, "raman_active": true, "kinetic_energy": "Pd 56%, Bi 42%", "motion": "stretches Pd–Bi"}, {"frequency_cm-1": 133, "symmetry": "T2", "relative_intensity": 100, "raman_active": true, "kinetic_energy": "Ce 67%, Pd 21%"}]}, "structure": {"cell": {"a": 6.827}, "sites": [["Ce", "4a", 0, 0, 0], ["Pd", "4c", 0.25, 0.25, 0.25], ["Bi", "4b", 0.5, 0.5, 0.5]], "relaxed_in": "r²SCAN+rVV10", "starting_structure": "a calculated one from the Materials Project"}, "ground_state": {"method": "r²SCAN+rVV10", "program": "dft", "energy_above_hull_meV_per_atom": 0, "magnetic_order": "antiferromagnetic", "kind_of_order_is_decided_in_this_method": false}, "notes_on_the_results": {"notes": ["The Born charges, as means over directions and each element's atoms, are 2.50 for Ce, −1.28 for Pd and −1.22 for Bi. A flat surface's strongest phonon polariton, at which the permittivity is −1, lies at 141 cm⁻¹.", "The remaining notes are on the crystal's structure and ground state.", "The magnetic order is undecided, since the lowest states are too close to rank with confidence.", "The gap depends on the order: in r²SCAN+rVV10 and on the same k-points, another state, with a net moment of 1.0 μB per formula unit, has a gap that is 0.14 eV narrower."]}, "run_times": {"this_property": ["r²SCAN+rVV10 finite-difference Γ-point phonons with their ground state (6 atoms, 256 k-points, spin-polarised): 7.8 min on 16 vCPUs (AMD EPYC).", "r²SCAN+rVV10 single point with Berry-phase polarisation, stopped by an error (6 atoms, 8×8×8 k-mesh, spin-polarised): 39 s on 16 vCPUs (AMD EPYC).", "r²SCAN+rVV10 single point with Berry-phase polarisation, 7 runs (6 atoms, 8×8×8 k-mesh, spin-polarised): 55 s to 2.3 min each on 16 vCPUs (AMD EPYC), summing to 14 min.", "HSE06 single point (6 atoms, 49 k-points, spin-polarised): 95 s on 16 vCPUs (AMD EPYC).", "HSE06 DFPT permittivity and Born charges with their ground state (6 atoms, 49 k-points, 576-point non-uniform k-mesh for the field's response in a reduced basis, 3×3×3 k-mesh for the exact exchange in that response, spin-polarised): 20 min on 32 vCPUs (AMD EPYC).", "Together these used 17 vCPU-hours."]}}